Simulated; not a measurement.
{"formula": "Na2AsS2", "space_group": "C2/m", "property": "orbital make-up of the electronic states", "method": {"name": "r²SCAN, with Löwdin's projections of the states", "program": "our DFT code", "known_error": "In our tests on 61 crystals, our DFT code and VASP agreed within 0.05 eV on a centre and 1 point on a share nine times in ten, but another choice of orbitals often changes a share by 10 to 60% of itself, and typically moves a centre by 0.1 eV, or by 0.3 for an early metal's d and 0.7 for a metal's p."}, "notes": ["Our DFT code projects the states on free atoms' orbitals, made orthogonal by Löwdin's method, and our own script averages over energy, so counts and shares are approximate.", "A shell's centre is the mean energy of the middle 80% of its filled states, over all its element's atoms, and its marks are the means around their 10% and 90% points. Its count includes its share of the bonds, so a formally empty shell has one too.", "Energies are from the Fermi level, and states are counted down to −17 eV. A shell may have gaps between its marks, so its centre is a mean and needn't be a level. Weight in a distant band can pull a mark far out, and the centre too.", "Densities of states are of both spins, and are converged to about 5%, except beside narrow peaks and in dips. Those at the Fermi level are averaged over about 0.1 eV, so beside a steep edge they take in its tail.", "The rest of the states lies in shells that aren't named, such as most elements' outer s, or in no orbital, as between the atoms. Most metals' empty p shells aren't projected on, so their neighbours' counts and shares take in part of that weight."], "caution": "Some of these results are doubtful; see the notes after them.", "values": {"filled_shells": {"As 4s": {"electrons_per_atom": 1.7, "centre_eV": -11.91, "lower_mark_eV": -15.8, "upper_mark_eV": -5.0}, "As 4p": {"electrons_per_atom": 3.0, "centre_eV": null, "lower_mark_eV": null, "upper_mark_eV": -1.8}, "S 3p": {"electrons_per_atom": 4.9, "centre_eV": -3.62, "lower_mark_eV": -6.1, "upper_mark_eV": -2.4}}, "states_at_the_fermi_level_per_eV_per_atom": 0.054, "mean_states_per_eV_per_atom_in_ranges_from_the_fermi_level": {"−1.5 to 0 eV": 0.047, "−0.3 to 0 eV": 0.002, "0 to 0.3 eV": 0.001, "0 to 1.5 eV": 0.16}, "shares_at_the_fermi_level_percent": {"As 4p": 68, "S 3p": 12, "As 4s": 8, "the rest": 12}, "states_at_the_fermi_level_per_eV_per_atom_of_its_element": {"As 4s": 0.023, "As 4p": 0.19, "S 3p": 0.016}}, "structure": {"cell": {"a": 14.156, "b": 5.371, "c": 6.613, "beta": 106.86}, "sites": [["Na", "4i", 0.0438, 0, 0.3025], ["Na", "4i", 0.3419, 0, 0.1126], ["As", "4i", 0.2599, 0, 0.5383], ["S", "4i", 0.1607, 0, 0.7529], ["S", "4i", 0.4113, 0, 0.7593]], "relaxed_in": "r²SCAN", "starting_structure": "a calculated one from the Alexandria database"}, "ground_state": {"method": "r²SCAN", "program": "our DFT code", "energy_above_hull_meV_per_atom": 76, "magnetic_order": "none"}, "notes_on_the_results": {"notes": ["Part of As 4p lies far down, among the s bands, which pull its lower mark down to −12.5 eV, and can pull its centre too, which comes out at −5.48 eV, so neither is given as a value.", "Averaged over about 0.1 eV, the curve that gives the ranges' means has 0.000 at its own Fermi level, so the figures at the Fermi level depend much on how the states are smeared and sampled.", "Within 1.5 eV of the Fermi level the density of states, per eV and atom and averaged over about 0.1 eV, is highest (0.49) at the upper end of that range. Unaveraged, it is under 0.002, as in a gap or a very light band, from about −0.27 to +0.27 eV.", "The remaining notes are on the crystal's structure and ground state.", "The ground state's bands, in r²SCAN, touch or overlap only slightly, and that functional can close a real gap."]}, "run_times": {"this_property": ["Our DFT code, r²SCAN single point with density of states (10 atoms, 294 k-points, 1,859-point k-mesh for the density of states): 60 s on 16 vCPUs (Intel Xeon)."]}}